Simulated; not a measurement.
{"property": "adsorption energy", "adsorbate": "benzaldehyde", "adsorbate_name": "benzaldehyde", "adsorbate_formula": "C7H6O", "surface": "bare Cu₂O(111)", "series": ["Adsorption of aldehydes and ketones on bare Cu₂O(111), changing the groups on the carbonyl", "Adsorption of substituted benzenes on bare Cu₂O(111), changing the substituent", "Adsorption of benzaldehyde on bare oxides, changing the oxide"], "definition": "The energy of the slab with one adsorbate, less those of the relaxed clean slab and the free adsorbate, so that a negative one means binding. It has no zero-point, thermal or spin–orbit term.", "method": "Plane-wave PAW DFT, with a dipole correction and Gaussian smearing of 0.01 eV, extrapolated to none. r²SCAN+rVV10 relaxed the slabs at a cutoff of 570 eV with the Γ point. rev-vdW-DF2, RPBE-D3, HSE06-D3 and ωB97M-V are self-consistent single points on those structures, at 510 eV (570 for ωB97M-V). D3 is the dftd3 library's, with zero damping for RPBE and Becke–Johnson damping for HSE06. The free adsorbate is in a box, at Γ, relaxed from a conformer that the learned potential OrbMol chose. The DFT code's cutoffs are the middle of a smooth edge, and its single points have its search for lower electronic states. The slab's runs have no spin, and that with the adsorbate was tested for a magnetic state.", "slab": "The slab was cut from the bulk crystal, with 4 trilayers, of which the lowest 2 are held. Its back is bare and relaxed. Its cell has 32 O and 64 Cu, and one adsorbate on one side, which is 0.81 per nm².", "search": "The learned potential PET-MAD with D3 and another learned potential proposed poses from 240 starts and 64 further moves. DFT took a few steps in 10 trials, and went on to relax 4. The search was for the whole molecule, and didn't look for its reactions, whose products may lie much lower. Starts were put in contact, so a barrier may lie between the gas and a structure here.", "known_errors": "Against 25 measured energies of small molecules on bare MgO, TiO₂ and ZnO, r²SCAN+rVV10 passed our check. It missed them by 0.12 eV on average (20% of their mean), always binding too strongly, and changes between like cases by 0.08 eV (23%). The other methods' errors in the energies were 9% in rev-vdW-DF2, 17% in RPBE-D3, 24% in HSE06-D3 and 19% in ωB97M-V. In 76 adsorptions of molecules on silicon and, less often, its oxide and nitride, mostly weak ones, the mean differences from our values corrected to CCSD(T) were 8% (0.05 eV) for r²SCAN+rVV10, 10% for rev-vdW-DF2, 12% for ωB97M-V, 15% for RPBE-D3 and 17% for HSE06-D3. In 70 random cases, two searches that were at least as thorough as this one differed by over 0.05 eV in five (by up to 1.2 eV, or about 50%), and in a sixth only one of them found a minimum with the molecule whole. So a lower structure is missed in a few per cent or more. In 25 cases, 1.3 to 2 times the area moved the energy by 0.02 eV on average (1%), and 0.19 at most. In 27 cases on nine crystalline faces, a slab half as thick again moved it by 0.01 eV on average (1%) and 0.08 at most, but on rutile TiO₂(110) the thickness moved it by up to 0.3 eV (12%).", "notes": ["This is the stoichiometric face, whose singly bonded Cu have sunk sideways, 1.6 Å from their sites, and move easily. A face without them may be more stable, and wasn't tried.", "Relaxed again without the adsorbate, the slab ended 0.11 eV below its first form in r²SCAN+rVV10, and the energies count from that lower one. The search was then made again on the lowered slab, and its counts are of that second one."], "adsorption_energy_eV": {"r²SCAN+rVV10": -1.7, "rev-vdW-DF2": -1.24, "RPBE-D3": -1.31, "HSE06-D3": -1.46, "ωB97M-V": -1.32}, "agreement": "The 5 functionals agree on the sign. They span 0.46 eV, or 27% of r²SCAN+rVV10's value.", "log10_of_the_desorption_rate_per_s": {"about": "Only an estimate, which takes the binding energy for the barrier. Its prefactor of 1e16 per second is assumed, and could be off by two or three powers of ten. Each 0.1 eV of error in the energy is about another, and r²SCAN+rVV10 mostly binds too strongly, so the true rate is probably higher, and may lie outside the range. A reaction may come first.", "150 °C": {"r²SCAN+rVV10": -4, "range_over_the_functionals": [-4, 1]}, "300 °C": {"r²SCAN+rVV10": 1, "range_over_the_functionals": [1, 5]}}, "in_r²SCAN+rVV10": {"geometry": {"about": "A bond here is a distance within 0.4 Å of the sum of two covalent radii, or 0.3 Å with H.", "binding": "Its O is bonded to 1 Cu of the surface; 2 of its C are each bonded to 1 Cu of the surface.", "bonds_to_the_surface": {"adsorbate O (which had bonds to 1 C) to surface Cu (which had bonds to 1 O)": {"ang": [1.89], "bond_index_ICOBI": [0.27]}, "adsorbate C (which had bonds to 2 C and 1 H) to surface Cu (which had bonds to 1 O)": {"ang": [2.14, 2.18], "bond_index_ICOBI": [0.24, 0.17]}}, "height_of_its_lowest_O_over_the_outermost_O_ang": 1.37, "its_most_changed_bonds_free_and_adsorbed_ang": {"C–O": [[1.209, 1.258]], "C–C": [[1.473, 1.443], [1.39, 1.419], [1.394, 1.416], [1.384, 1.405]], "C–H": [[1.113, 1.099], [1.083, 1.087], [1.083, 1.086], [1.083, 1.081]]}, "largest_move_in_the_slab_but_for_H_ang": {"Cu": 0.95}, "shortest_distance_to_its_periodic_images_ang": 5.92}, "parts_of_the_energy_eV": {"straining_the_slab": 0.85, "straining_the_adsorbate": 0.26, "between_its_periodic_images_without_the_slab": -0.01, "joining_the_two_in_those_shapes": -2.8}, "rVV10's_term_within_the_whole_eV": -0.62, "bader_charges_e": {"net_on_the_adsorbate's_atoms": -0.22, "at_its_closest_bonds_before_and_after": {"adsorbate O (which had bonds to 1 C)": [-1.16, -1.2], "adsorbate C (which had bonds to 2 C and 1 H)": [-0.01, -0.11], "surface Cu (which had bonds to 1 O)": [0.33, 0.64]}}, "dipole_of_the_free_adsorbate_debye": 3.53, "shift_of_the_vacuum_level_on_adsorption_eV": -0.69, "other_relaxed_structures": [{"binding": "Its O is bonded to 1 Cu of the surface; 2 of its C are each bonded to 1 Cu of the surface; 1 of its C is bonded to 1 O of the surface.", "closest_bonds": ["adsorbate O (which had bonds to 1 C) to surface Cu (which had bonds to 1 O), 1.86 Å", "adsorbate C (which had bonds to 2 C and 1 H) to surface Cu (which had bonds to 1 O), 2.11 Å"], "energy_from_the_same_zero_eV": -1.59}], "structure": {"about": "In Å, from the slab's nearest atom, with z along the outward normal.", "cell_ang": [[11.965, 0.0, 0.0], [-5.982, 10.362, 0.0], [0.0, 0.0, 30.0]], "adsorbate": ["O -0.12 -0.68 1.76", "C 0.20 -1.81 2.23", "C -0.72 -2.91 2.35", "C -2.08 -2.73 2.03", "C -2.95 -3.83 1.99", "C -2.46 -5.13 2.26", "C -1.10 -5.29 2.64", "C -0.26 -4.20 2.68", "H 1.24 -1.97 2.55", "H -2.46 -1.73 1.91", "H -4.02 -3.66 1.90", "H -3.16 -5.95 2.40", "H -0.73 -6.27 2.87", "H 0.79 -4.34 2.94"], "nearest_atoms_of_the_slab": ["Cu 0.00 0.00 0.00", "O -2.88 -0.66 0.20", "Cu -2.74 -4.98 0.14", "Cu -1.69 -1.90 -0.45", "O 2.77 -1.37 0.44", "O -0.07 -6.63 0.29", "Cu -5.87 -4.21 -0.06", "Cu 1.39 -2.30 -0.30", "O -0.26 -3.11 -0.58", "O -5.66 -5.85 0.64", "Cu -4.43 -1.39 -0.35", "Cu -4.49 -6.97 -0.14", "Cu -0.20 -4.94 -0.36", "O -5.91 -2.45 -0.58", "Cu -1.61 -7.36 -0.30", "Cu -2.80 1.07 -0.23", "Cu 2.68 0.31 -0.24", "O -3.22 -8.24 -0.54", "O -3.22 -4.52 -1.69", "O -0.24 0.66 -1.75"]}}, "orbital_levels_from_the_vacuum_eV": {"about": "A thin slab's edges differ from a thick crystal's, and may be those of either face. An empty level within 1.2 eV of the vacuum is left out.", "r²SCAN+rVV10": {"free_adsorbate": {"highest_filled": -6.21, "lowest_empty": -2.72}, "clean_slab_on_the_mesh": {"highest_filled": -5.04, "lowest_empty": -4.18}, "with_the_adsorbate_on_the_mesh": {"highest_filled": -4.34, "lowest_empty": -3.66, "shares_of_those_on_the_adsorbate": [0.0, 0.65]}}, "HSE06": {"free_adsorbate": {"highest_filled": -7.16, "lowest_empty": -2.35}, "clean_slab_on_the_mesh": {"highest_filled": -5.63, "lowest_empty": -3.61}, "with_the_adsorbate_on_the_mesh": {"highest_filled": -4.82, "lowest_empty": -3.37, "shares_of_those_on_the_adsorbate": [0.01, 0.74]}}}, "runs_below": "They are those on the slab with its adsorbate, and any that ran out of memory. The references' had like inputs, and are left out with their warnings. The first steps were stopped after six on purpose, which the DFT code can call a failure.", "run_times": ["relaxations with a learned potential, and not DFT, 2 runs (110 atoms): 48 to 60 s each on one shared H100.", "search for poses with the learned potential PET-MAD-S 1.6.0 and D3, 2 runs (110 atoms): 1,218 to 1,398 s each on 16 vCPUs (AMD EPYC).", "r²SCAN+rVV10 first steps from several poses in the DFT code, 6 runs (110 atoms): 180 to 1,391 s each on 8 vCPUs (AMD EPYC, Intel Xeon).", "r²SCAN+rVV10 relaxation, 8 runs (110 atoms): 215 to 1,296 s each on 8 vCPUs (AMD EPYC, Intel Xeon).", "r²SCAN+rVV10 single point, 6 runs (110 atoms): 430 to 901 s each on 8 vCPUs (AMD EPYC, Intel Xeon).", "rev-vdW-DF2 and RPBE single points (110 atoms): 54 s on 8 vCPUs (AMD EPYC).", "HSE06 single point (110 atoms): 873 s on 8 vCPUs (AMD EPYC).", "run in the DFT code that needed more memory: 1,041 s on 8 vCPUs (Intel Xeon).", "ωB97M-V single point (110 atoms): 1,950 s on 16 vCPUs (Intel Xeon)."]}